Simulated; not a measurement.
{"formula": "Te4O9", "space_group": "R-3", "property": "band gap under pressure", "method": {"name": "r²SCAN+rVV10, from cells of slightly less and more volume with the shape and atoms relaxed, at 0 K", "program": "dft", "known_error": "In our tests of r²SCAN on nine mostly stiff crystals without moments, the gap's dE/d ln V was on average 1.0 eV from the measured one and its dE/dP 7 meV per GPa, though a soft crystal's error per GPa can be many times that."}, "notes": ["Its molecules, chains or layers are only weakly bound to one another, so the modulus, and any slope per GPa, is rough.", "The slopes leave out spin–orbit coupling, which can change them.", "The remaining notes are on the crystal's structure and ground state.", "The gap in r²SCAN+rVV10 is typically 20 to 30% too narrow, by our tests."], "caution": "Some of these results are doubtful; see the notes after them.", "values": {"gap_slope_with_pressure_meV_per_GPa": -17.8, "gap_slope_with_log_volume_eV": 0.79, "least_direct_gap_slope_with_log_volume_eV": 0.71, "hydrostatic_bulk_modulus_GPa": 44.2}, "structure": {"cell": {"a": 9.327, "c": 14.463}, "sites": [["Te", "6c", 0, 0, 0.1817], ["Te", "18f", 0.0214, 0.2847, 0.5808], ["O", "18f", 0.0187, 0.1736, 0.2593], ["O", "18f", 0.0303, 0.7713, 0.5461], ["O", "18f", 0.0328, 0.1795, 0.9004]], "relaxed_in": "r²SCAN+rVV10", "starting_structure": "a measured one from the Crystallography Open Database"}, "ground_state": {"method": "r²SCAN+rVV10", "program": "dft", "energy_above_hull_meV_per_atom": 0, "band_gap_eV": 2.81, "band_gap_with_spin_orbit_eV": 2.8, "magnetic_order": "none"}, "notes_on_the_results": {"notes": ["With 2% less and more volume (steps of 0.02 in ln V), and the shape and atoms relaxed, the pressure changes by +0.98 and −0.79 GPa, which is a bulk modulus of 44.2 GPa. Each 1% of volume changes a by 0.14% and c by 0.72%.", "The r²SCAN+rVV10 gap changes by −16 meV when squeezed and by +16 meV when stretched, so dE/d ln V is 0.79 eV and dE/dP is −17.8 meV per GPa.", "The least direct gap changes by −14 meV when squeezed and by +14 meV when stretched, so its dE/d ln V is 0.71 eV and its dE/dP is −16.1 meV per GPa.", "A slope of under 1 eV in the volume is within the method's error, so even its sign is unsure."]}, "run_times": {"this_property": ["r²SCAN+rVV10 relaxation in a fixed cell, 5 runs (26 atoms, 5×5×5 k-mesh): from 11 s (1 step) to 1.7 min (7 steps) on 16 vCPUs, summing to 4.7 min.", "r²SCAN+rVV10 single point with band energies, 3 runs (26 atoms, 32 k-points, bands at 33 k-points): 7 to 18 s each on 16 vCPUs (AMD EPYC), summing to 33 s.", "Together these used 85 vCPU-minutes."]}}